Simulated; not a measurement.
{"formula": "CaBr2·2H2O", "space_group": "C2/m", "property": "relaxed structure and formation energy", "method": {"name": "r²SCAN+rVV10", "program": "dft", "known_error": "On molecular and organic crystals with hydrogen in our tests, none with a Hubbard U, it put 14 formation energies 0.1 eV per atom below their measured enthalpies, and made volumes 5% too small, on average. Its competing phases and elements may have used any of our builds. Put on one zero, their energies agreed within 0.13 meV per atom in nine of ten, but about one magnetic run in fifty ended in another state."}, "notes": ["The hull is built from a list of measured and predicted phases of these elements, in the same method. Most of those were relaxed by a learned potential and then loosely by DFT, which in a few left the potential's cell as it was.", "The formation energy leaves out zero-point energy, which matters with so much hydrogen.", "The formation energy is relative to fcc Ca, O₂ molecules, H₂ molecules and solid Br₂.", "Our list of phases has no other structure of this formula, so none was compared.", "The gap in r²SCAN+rVV10 is typically 20 to 30% too narrow, by our tests."], "structure": {"cell": {"a": 7.867, "b": 9.093, "c": 4.161, "beta": 97.57}, "sites": [["Ca", "2a", 0, 0, 0], ["O", "4g", 0, 0.2535, 0], ["H", "8j", 0.0718, 0.3181, 0.1469], ["Br", "4i", 0.2573, 0, 0.5556]], "relaxed_in": "r²SCAN+rVV10", "before_relaxation": {"source": "a calculated one, made by putting other elements into a structure from the Materials Project or the Crystallography Open Database and relaxing it with the learned potential PET-OMat", "space_group": "C2/m", "cell": {"a": 8.853, "b": 9.311, "c": 4.326, "beta": 107.23}, "sites": [["Ca", "2a", 0, 0, 0], ["O", "4g", 0, 0.2501, 0], ["H", "8j", 0.0841, 0.3144, 0.1268], ["Br", "4i", 0.2367, 0, 0.6365]]}}, "values": {"formation_energy_eV_per_atom": -1.502, "energy_above_hull_meV_per_atom": 11, "cohesive_energy_eV_per_atom": 3.75, "band_gap_eV": 5.23, "gap_is_direct": true, "least_direct_gap_eV": 5.23, "density_g_per_cm3": 2.66, "volume_Å3_per_atom": 16.39, "magnetic_order": "none", "dimensions_of_bonding": 1, "is_polar": false, "nearest_neighbours_Å": {"O–H": 0.97, "Ca–O": 2.3, "H–Br": 2.37}, "neighbours": {"Ca": "2 O at 2.30 Å (180° apart) and 4 Br (2 at 2.87 and 2 at 2.92 Å) [CaO₂Br₄ octahedron]", "O": "2 H at 0.97 Å (106° apart) and 1 Ca at 2.30 Å", "H": "1 O at 0.97 Å, facing 1 Br at 2.37 Å (O–H···Br 172°)", "Br": "2 H at 2.37 Å (bonded to other atoms) and 2 Ca at 2.87 and 2.92 Å (Ca–Br–Ca 92°)"}, "lowest_mixture_of_other_formulas": [{"formula": "CaBr2·4H2O", "space_group": "P-1", "share_of_atoms": 0.556, "formation_energy_eV_per_atom": -1.352, "structure_is_by_analogy": true}, {"formula": "CaBr2·H2O", "space_group": "Pnma", "share_of_atoms": 0.444, "formation_energy_eV_per_atom": -1.716, "structure_is_by_analogy": true}], "energy_above_that_mixture_meV_per_atom": 11}, "notes_on_the_results": {"notes": ["DFT reaches this structure both by itself and after a learned potential has taken the relaxation's first steps. No distortion of lower symmetry was looked for, except any that an order of spins or orbitals brings, so the crystal may be unstable against one.", "Through its 2 O and 4 Br, Ca shares edges with 2 Ca.", "The strongest bonds, judged by their lengths, form chains, and the shortest contact between those is H–Br at 2.37 Å. Between atoms other than H it is O–Br at 3.34 Å.", "The relaxed crystal is itself among the listed phases, one from OQMD.", "No moments survive from a start with parallel spins.", "The band gap is direct, at Γ. The valence bands are as high at the zone-boundary point k = (0, 1, 0), to within 0.01 eV. Here k is in the reciprocal axes of the conventional cell."]}, "run_times": {"relaxation_and_ground_state": ["r²SCAN+rVV10 single point, 2 runs (9 atoms, 75 k-points, spin-polarised): 6 s each on 4 vCPUs (AMD EPYC).", "r²SCAN+rVV10 relaxation, 2 runs (9 atoms): 10 s (256 k-points, 2 steps) and 14 s (75 k-points, 9 steps) on 16 vCPUs (AMD EPYC).", "r²SCAN+rVV10 relaxation, 2 runs (9 atoms): 5 s (48 k-points, 4 steps) and 7 s (36 k-points, 8 steps) on 4 vCPUs (AMD EPYC).", "r²SCAN+rVV10 single point with band energies (9 atoms, 75 k-points, bands at 129 k-points): 5 s on 16 vCPUs (AMD EPYC).", "r²SCAN+rVV10 single point with band energies (9 atoms, 75 k-points, bands at 11 k-points): 5 s on 4 vCPUs (AMD EPYC).", "Together these used 9.7 vCPU-minutes."]}}